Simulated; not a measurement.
{"formula": "Li4SeO5", "space_group": "C2/c", "property": "point defect", "of": {"defect": "C on O's site", "site": ["O", "8f", 0.0889, 0.1785, 0.9265]}, "method": {"name": "HSE06 supercell at one k-point, with the atoms held where r²SCAN left them after a search in PBEsol, and corrected for its size", "program": "VASP 6.6.1, with our DFT code for the band gap and the permittivities, and pydefect 0.10.1 for the correction"}, "notes": ["The remaining notes are on the crystal's structure and ground state.", "The gap in r²SCAN is typically 20 to 30% too narrow, by our tests."], "caution": "Some of these results are doubtful; see the notes after them.", "structure": {"cell": {"a": 8.692, "b": 5.725, "c": 7.797, "beta": 98.22}, "sites": [["Li", "8f", 0.1063, 0.1717, 0.4432], ["Li", "8f", 0.1984, 0.3354, 0.1464], ["Se", "4e", 0, 0.6714, 0.25], ["O", "4e", 0, 0.3711, 0.25], ["O", "8f", 0.0889, 0.1785, 0.9265], ["O", "8f", 0.178, 0.3288, 0.6596]], "relaxed_in": "r²SCAN", "starting_structure": "a calculated one from the Materials Project"}, "values": {"host_band_gap_eV": 4.81, "stable_charges": null, "transition_levels": [{"charges": "+2/+1", "above_valence_band_eV": 1.05, "below_conduction_band_eV": 3.75}, {"charges": "+1/0", "above_valence_band_eV": 2.71, "below_conduction_band_eV": 2.1}, {"charges": "0/-2", "above_valence_band_eV": null, "below_conduction_band_eV": null}]}, "ground_state": {"method": "r²SCAN", "program": "our DFT code", "energy_above_hull_meV_per_atom": 0, "magnetic_order": "none"}, "notes_on_the_results": {"notes": ["Charges from +2 to −2 were calculated, in a supercell of 80 atoms whose images lie 9.7 Å apart. There, at one mean-value k-point, away from Γ, VASP relaxed 19 defect structures with PBEsol, and then, with r²SCAN, the best at each charge that the defect held. A relaxation stops, often at its first step in the second functional, once it is predicted to gain under 4 meV more in the first or 8 meV in the second, and that gain is counted. One that runs out of steps may have up to 50 meV left. The size correction (after Kumagai and Oba) uses a static permittivity of 5.8 to 12.8 by axis. Of three sites it is on the one that is lowest at a charge of −2, by 0.04 and 0.81 eV in PBEsol. Its other charges were started only there, and on another site its levels may differ.", "VASP then ran HSE06 on five of the defect's structures and on the perfect cell, with the atoms held. Those are the states that were stable in r²SCAN or might become so, and the hybrid hasn't tested any other charge. The valence-band top is the perfect cell's highest level, moved by r²SCAN's step from its k-point to the true top, and the gap of 4.8 eV is HSE06's by our DFT code.", "The study in r²SCAN has these doubts. At a charge of −1, but for the move of the conduction-band bottom to HSE06's, electrons are bound hardly more deeply than in the perfect crystal, if at all, and may lie on the host. So that charge isn't counted. Whether a charge more negative than 0 is stable isn't known, since that turns on an energy that this method can't give. The hybrid ran only on its structures, so a level beside a charge of −1 isn't settled here either.", "As the Fermi level rises through the gap, the defect's charge seems to go from +2 to +1, then 0, then −2. (+2/+1) lies 1.05 eV above the valence-band top and 3.75 eV below the conduction-band bottom. (+1/0) lies 2.71 eV above the valence-band top and 2.10 eV below the conduction-band bottom. (0/−2) isn't settled, and came out 4.27 eV above the valence-band top and 0.53 eV below the conduction-band bottom. It takes more than one electron at once (negative U), and there the charge −1 lies 0.10 eV higher.", "Counting from the valence-band top, the study from r²SCAN's energies, in the same gap, has (+2/+1) at 1.00 eV; (+1/0) at 2.72 eV; (0/−1) at 4.14 eV; (−1/−2) at 4.15 eV. Not all of that study's levels are settled.", "At a charge of −2, it has 2 O at 1.31 Å and 1 Li at 1.97 Å, where O had 1 Se at 1.71 Å and 4 Li at 2.01 to 2.10 Å (of which 3 Li are now 3.68 to 4.93 Å away and 1 Se is now 2.88 Å away), and lies 2.6 Å off the site, and 2 O atoms have moved 0.8 to 1.1 Å off their sites. At a charge of 0, it has 2 O at 1.31 Å and 1 Li at 1.93 Å, where O had 1 Se at 1.71 Å and 4 Li at 2.01 to 2.10 Å (of which 3 Li are now 3.43 to 4.84 Å away and 1 Se is now 2.75 Å away), and lies 2.5 Å off the site, and one O atom has moved 1.1 Å off its site. At a charge of +1, with one unpaired electron and 85% of the atoms' spin on one C and two O, it has 2 O at 1.24 Å and 1 Li at 2.13 Å, where O had 1 Se at 1.71 Å and 4 Li at 2.01 to 2.10 Å (of which 3 Li are now 3.80 to 5.13 Å away and 1 Se is now 3.01 Å away), and lies 2.8 Å off the site, and one O atom has moved 1.1 Å off its site. At a charge of +2, it has 1 O at 1.16 Å and 1 Li at 1.96 Å, where O had 1 Se at 1.71 Å and 4 Li at 2.01 to 2.10 Å (of which 3 Li are now 3.39 to 4.56 Å away and 1 Se is now 2.62 Å away), and lies 2.2 Å off the site, and one Li atom has moved 1.1 Å off its site.", "At a charge of −1, HSE06 leaves a force of 0.9 eV/Å, net of any in the perfect cell, on an atom of a localised state that misses being stable by 0.10 eV, so that state might gain up to some tenths of an eV by relaxing.", "At a charge of −2, 0, +1 and +2 it has moved so far that it is really an interstitial beside a vacancy. Only the nearest neighbours are listed, so longer bonds may be left out.", "In the study in r²SCAN, the last hole at a charge of +2 is bound hardly more deeply, if at all, than one that traps itself in the perfect crystal, which gains 0.94 eV with its self-interaction avoided. So it may belong or pass to the host, and that charge may not be stable. HSE06 often makes so wide a gap too narrow, by a few tenths of an eV or, in the widest, by over 2 eV, so levels may lie further from one edge or both than is given, and one just inside the true gap may be missed.", "The remaining notes are on the crystal's structure and ground state.", "Learned potentials relaxed some other structures of this formula and put them higher, and DFT didn't calculate them, so one may still be lower."], "on_the_method": {"known_error": "Only two deep acceptors' levels were checked, which were 0.06 and 0.13 eV deeper than measured."}}, "run_times": {"this_property": ["Our DFT code, r²SCAN single point (20 atoms, 48 k-points): 14 s on 4 vCPUs (Intel Xeon Platinum 8175M).", "Our DFT code, HSE06 single point with band energies (20 atoms, 30 k-points, bands at 2 k-points): 23 s on 16 vCPUs (AMD EPYC).", "Our DFT code, r²SCAN single point with band energies (20 atoms, 108 k-points, bands at 4 k-points): 7 s on 4 vCPUs (AMD EPYC).", "Our DFT code, r²SCAN DFPT Γ-point phonons, permittivity and Born charges with their ground state (20 atoms, 48 k-points, further k-points of its own for the field's response): 25 s on 16 vCPUs (AMD EPYC).", "pydefect, finite-size charge corrections, 23 runs: 2 to 3 s each on 4 vCPUs, summing to 53 s.", "Its runs, timed or not, include those on the perfect crystal, and the semilocal search for the defect's structures."]}}